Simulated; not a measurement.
{"formula": "KCuO", "space_group": "I4/mmm", "property": "Bader charges", "method": {"name": "r²SCAN, with Bader's analysis of the density", "program": "our DFT code", "known_error": "In our tests on over 100 crystals, our DFT code's and VASP's mean charges of an element differed by 0.01 e in the median, and by about 0.3 e at most, in perchlorates, where our DFT code's match a calculation with all the electrons."}, "notes": ["A Bader charge is not an oxidation state: in a salt it's usually smaller, and in an alloy it also counts how the atoms share the space.", "Our own script averages the atoms' charges, and gives any maximum of the density on a bond between two like atoms of a non-metal or metalloid to those atoms.", "The remaining notes are on the crystal's structure and ground state.", "r²SCAN puts Cu's and Ag's filled d levels too high, so such a compound's gap is typically 0.8 to 1.5 eV too narrow, and can close."], "structure": {"cell": {"a": 9.246, "c": 5.487}, "sites": [["K", "8i", 0.3105, 0, 0], ["Cu", "8h", 0.3609, 0.3609, 0], ["O", "8j", 0.2218, 0.5, 0]], "relaxed_in": "r²SCAN", "starting_structure": "a measured one from the Crystallography Open Database"}, "values": {"mean_charges_e": {"K": 0.81, "Cu": 0.42, "O": -1.23}, "mean_basin_volumes_Å3": {"K": 20.9, "Cu": 21.9, "O": 15.2}}, "ground_state": {"method": "r²SCAN", "program": "our DFT code", "energy_above_hull_meV_per_atom": 0, "magnetic_order": "none"}, "run_times": {"this_property": ["Our DFT code, r²SCAN single point with Bader charges (12 atoms, 160 k-points): 15 s on 4 vCPUs (AMD EPYC)."]}}